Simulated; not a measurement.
{"formula": "KNaBeI4", "space_group": "P2_1/m", "property": "Bader charges", "method": {"name": "r²SCAN+rVV10, with Bader's analysis of the density", "program": "our DFT code", "known_error": "In our tests on over 100 crystals, our DFT code's and VASP's mean charges of an element differed by 0.01 e in the median, and by about 0.3 e at most, in perchlorates, where our DFT code's match a calculation with all the electrons."}, "notes": ["A Bader charge is not an oxidation state: in a salt it's usually smaller, and in an alloy it also counts how the atoms share the space.", "Our own script averages the atoms' charges, and gives any maximum of the density on a bond between two like atoms of a non-metal or metalloid to those atoms.", "The values leave out spin–orbit coupling.", "The remaining notes are on the crystal's structure and ground state.", "The gap of a halide in r²SCAN+rVV10 is typically 25 to 35% too narrow, by our tests.", "With spin–orbit coupling a gap in r²SCAN+rVV10 is usually too narrow, so it needn't be nearer the real one than the gap without."], "structure": {"cell": {"a": 7.317, "b": 7.816, "c": 9.131, "beta": 107.72}, "sites": [["K", "2e", 0.2489, 0.25, 0.438], ["Na", "2e", 0.2688, 0.25, 0.9437], ["Be", "2e", 0.7165, 0.25, 0.8137], ["I", "2e", 0.9048, 0.25, 0.6353], ["I", "2e", 0.918, 0.25, 0.0762], ["I", "4f", 0.4961, 0.504, 0.2347]], "relaxed_in": "r²SCAN+rVV10", "starting_structure": "a calculated one from the Alexandria database"}, "values": {"mean_charges_e": {"K": 0.85, "Na": 0.88, "Be": 1.62, "I": -0.84}, "mean_basin_volumes_Å3": {"K": 23.1, "Na": 10.9, "Be": 2.6, "I": 53.0}}, "ground_state": {"method": "r²SCAN+rVV10", "program": "our DFT code", "energy_above_hull_meV_per_atom": 15, "magnetic_order": "none"}, "run_times": {"this_property": ["Our DFT code, r²SCAN+rVV10 single point with Bader charges (14 atoms, 80 k-points): 17 s on 16 vCPUs (Intel Xeon)."]}}